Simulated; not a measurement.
{"film": "amorphous In–Ga–Zn oxide (In:Ga:Zn = 2:2:1)", "defect": "one added H", "method": "Plane-wave PAW DFT in VASP 6.6.1, with the potentials In_d, Ga_d_GW, Zn, O and H, at 450 eV, in a periodic amorphous cell of about 72 metal atoms, made self-consistent at the one k-point (¼, ¼, ¼). Each run begins with a rough one in PBEsol, which in a charged cell gives a BRMIX warning, as it starts from neutral atoms. Every run is a single point at a structure that r²SCAN relaxed in our DFT code, in a cell that a learned potential had quenched. A defect's structure is a minimum from a search about one site. It needn't be the lowest there, nor its charge the stable one. The cell has one defect for about 100 O, and a uniform background cancels any charge. Its O are matched to the perfect film's by the least movement, which also names any vacant site, and a distance from the defect is from the nearest of that site and its H. r²SCAN and LAK are meta-GGAs, and HSE06 is a screened hybrid. A shift is a core electron's binding energy, as XPS sees it, less its element's mean in the perfect cell. An initial-state shift has no hole, and is that of the depth of r²SCAN's 1s level, for the metals too. A shift with the hole comes from the cost in total energy of taking an electron from one atom's O 1s, In 3d, Ga 2p or Zn 2p shell and out of the cell, while the valence electrons relax, without spin, and the atoms and the other core electrons are held. That cost less the 1s level's depth is set against its mean over eight O, or two atoms of that metal, drawn at random from the perfect cell, and the difference is added to the initial-state shift. A defect's cell is aligned with the perfect one on the levels of the half of the atoms that lie furthest from the defect. The atoms described are any hydroxyl's O, the nearest metal to any H on metal and, where electrons are trapped, the nearby metal or pair of metals whose spheres gain most s electrons in r²SCAN. Beside an H, those must also match the metals that hold the electrons in our DFT code. If that leaves no O or no metal, the most changed one is added, which is that within 4 Å whose 1s level the defect moves most, up or down. In, Ga and Zn count as bonded to O within 2.65, 2.35 and 2.5 Å, and to H within 2.45, 2.2 and 2.25, and H to O within 1.3.", "film's_making": "The film is modelled by 8 cubic, periodic and stoichiometric cells of 168 atoms, with no surface and no hydrogen of their own. A learned potential cooled each from a melt, at 10 K/ps from 1,900 to 700 K, at no pressure. r²SCAN relaxed the cells to zero pressure, though a cube keeps a shear stress of about 1 GPa, and aged them: it put a vacancy (neutral, and +2) or a proton at each O, or a hydride beside each metal atom, relaxed, undid that and relaxed again, and kept any form that was over 0.04 eV lower with no O–O or metal–metal bond. A wider search can still find lower ones. A sputtered or ALD film isn't made so, and its structure may differ.", "known_errors": "An initial-state shift can have the wrong sign beside a defect: in our first 450 or so defects, r²SCAN's hole added 0.4 to 1.0 eV at a hydroxyl, and took 0.3 to 1.0 eV from a metal with trapped electrons, 0.2 ± 0.1 from a hydride's metal and 0.1 ± 0.2 from an O beside a vacancy. Beside a charged defect that was alone, with no free carriers, the shifts would be roughly 0.2 eV higher for each positive charge and lower for each negative one, which can be 100% of them, and that isn't added. The few drawn atoms leave the zero of the shifts with a hole unsure by about 0.04 eV, or 8% of a shift of 0.5 eV. In five defects' cells, a cutoff of 600 eV or four k-points moved r²SCAN's shifts by at most 0.01 eV, or 2% of their mean size. Between gases, such shifts were within about 5% of those of PySCF with all electrons, though each metal had only two or three gases. No larger cell was tried, and no second code has repeated a film.", "lab_check": "Against hydroxyls' measured O 1s shifts in eight crystalline hydroxides and oxyhydroxides, r²SCAN's were 14% (0.16 eV) off on average, mostly too small, which passes our bar of 25%. LAK's and HSE06's were 12% off. In amorphous InGaZnO₄, ZnGa₂O₄ and ZnAl₂O₄, seven separations of O 1s from a metal's line, less the same in that metal's own oxide, were 92% (0.23 eV) off in r²SCAN, which misses that bar, though the sources themselves scatter by 0.1 to 0.3 eV. The shifts of metal–metal bonds in GaSe and InSe had the right sign and were 33% too small, but are too few for a test. No shift at a vacancy or a hydride was checked.", "series": "XPS shifts: added H atoms in amorphous In–Ga–Zn oxide (In:Ga:Zn = 2:2:1)", "cell": {"name": "cell 7, site 156", "atoms_with_no_defect": "In28 Ga28 Zn14 O98", "side_Å": 12.85, "film's_density_g/cm³": 5.88}, "charge": "−1", "hydrogen_is": "a hydroxyl", "atoms_within_4_Å_of_the_defect_or_described_below,_by_their_numbers_in_this_cell,_xyz_in_Å": "H 168: 0.00 0.00 0.00; O 100: 0.74 -0.34 0.53; O 149: -1.00 0.49 -1.83; O 163: -1.65 -0.12 1.48; O 156: 1.18 2.05 -0.70; Ga 28: 0.65 1.26 -2.27; In 13: 2.56 0.74 0.40; In 2: 1.22 -2.51 0.18; In 26: -0.02 -0.29 2.85; In 14: -1.69 -1.60 -1.99; O 101: -0.69 -3.05 -0.76; O 116: 0.46 -2.46 2.22; In 17: 0.03 3.33 0.49; Ga 45: 1.81 -1.77 -2.29; Ga 31: -2.85 -1.51 1.17; Ga 47: -2.61 1.45 1.74; O 76: 2.00 0.25 2.81; O 147: 1.80 0.02 -2.97; O 111: -3.25 -1.39 -0.63; In 7: -2.54 1.94 -1.71; O 121: -1.49 2.90 1.88; O 136: 3.52 -1.10 0.99; O 157: 0.06 -2.24 -3.18", "about_this_form": ["Its H is bonded as at charge +1, and metals nearby trap the two further electrons. Except in Ga-rich films with no In, such forms nearly always lie over their site's form at +1 in HSE06, even with the Fermi level at the conduction edge."], "atoms": [{"line": "O 1s of atom 100", "is": "a hydroxyl's O", "neighbours_(and_how_many_O_each_metal_has)": "In at 2.12 Å (6 O), In at 2.25 Å (4 O), In at 2.43 Å (6 O); H at 0.969 Å", "from_the_defect_Å": 0.97, "in_the_perfect_film": "Ga at 1.85 Å (5 O), In at 2.07 Å (6 O), In at 2.17 Å (6 O)", "moved_from_there_Å": 1.55, "initial-state_shift_in_r²SCAN_eV": 0.2, "of_which_the_change_from_the_perfect_film_eV": 0.63, "shift_with_the_hole_eV": {"r²SCAN": 0.72, "LAK": 0.83, "HSE06": 0.69}}, {"line": "Ga 2p of atom 45", "is": "a metal with a share of the trapped electrons", "neighbours": "O at 1.84, 1.92 and 2.02 Å; nearest metal In at 2.64 Å", "from_the_defect_Å": 3.41, "in_the_perfect_film": "O at 1.82, 1.85, 1.94, 1.95 and 2.23 Å; nearest metal In at 3.00 Å", "moved_from_there_Å": 0.16, "s_electrons_gained_in_r²SCAN": 0.14, "initial-state_shift_in_r²SCAN_eV": -0.05, "of_which_the_change_from_the_perfect_film_eV": 0.17, "shift_with_the_hole_eV": {"r²SCAN": -0.59, "LAK": -0.61, "HSE06": -0.63}}, {"line": "In 3d of atom 2", "is": "a metal with a share of the trapped electrons", "neighbours": "O at 2.17, 2.18, 2.20 and 2.25 Å; nearest metal Ga at 2.64 Å", "from_the_defect_Å": 2.79, "in_the_perfect_film": "O at 2.07, 2.13, 2.15, 2.16, 2.25 and 2.25 Å; nearest metal Ga at 2.98 Å", "moved_from_there_Å": 0.44, "s_electrons_gained_in_r²SCAN": 0.09, "initial-state_shift_in_r²SCAN_eV": -0.09, "of_which_the_change_from_the_perfect_film_eV": 0.57, "shift_with_the_hole_eV": {"r²SCAN": -0.53, "LAK": -0.54, "HSE06": -0.61}}], "other_atoms_within_4_Å": {"columns": "the atom (and its neighbours), its distance from the defect in Å, its initial-state shift in r²SCAN, and the change in that from the perfect film, in eV", "rows": ["O 149 (In2Ga) 2.14 0.40 0.31", "O 163 (InGa2) 2.22 0.07 -0.14", "O 156 (In2Ga) 2.47 -0.13 -0.08", "Ga 28 (4 O) 2.68 0.28 0.15", "In 13 (6 O) 2.70 -0.07 0.27", "In 26 (6 O, was 5 O) 2.86 0.02 0.06", "In 14 (6 O) 3.06 0.07 0.12", "O 101 (In3Zn) 3.22 -0.17 0.25", "O 116 (In2Ga2, was In2Ga) 3.34 -0.53 -0.03", "In 17 (6 O) 3.37 0.00 0.18", "Ga 31 (4 O) 3.43 -0.25 -0.02", "Ga 47 (4 O) 3.45 -0.18 -0.04", "O 76 (In4) 3.46 -0.28 -0.26", "O 147 (Ga3) 3.47 0.13 0.13", "O 111 (In2Ga) 3.59 -0.23 0.04", "In 7 (6 O) 3.63 0.15 0.11", "O 121 (InGa2) 3.76 -0.20 0.08", "O 136 (In2Ga) 3.82 -0.43 0.36", "O 157 (In3Ga) 3.89 0.49 -0.03"]}, "initial-state_shifts_in_r²SCAN_of_the_cell's_97_O_other_than_a_hydroxyl's": {"mean_change_from_the_perfect_film_of_the_11_within_4_Å_eV": 0.06, "greatest_eV": {"here": 1.07, "at_the_same_sites_in_the_perfect_film": 1.21}, "number_over_+0.8_eV": {"here": 3, "at_the_same_sites_in_the_perfect_film": 3}}, "rough_addition_to_the_shifts_beside_the_defect_if_it_were_alone,_with_no_background_or_free_carriers,_as_a_point_charge_in_the_film's_calculated_static_permittivity_eV": -0.21, "mean_seconds_for_one_hole_on_16_vCPUs,_with_the_last_two_starting_from_r²SCAN's_orbitals": {"the start in PBEsol": 271, "r²SCAN": 442, "LAK": 505, "HSE06": 2584}, "run_times": ["r²SCAN ground state, with core levels and field gradients, in VASP, 2 runs (168 to 169 atoms): 848 to 1,165 s each on 16 vCPUs (AMD EPYC).", "single points with a core hole in r²SCAN, then LAK, then HSE06, in VASP, 3 runs (169 atoms): 2,960 to 4,433 s each on 16 vCPUs (AMD EPYC, Intel Xeon).", "LAK ground state, with core levels and field gradients, in VASP (169 atoms): 954 s on 16 vCPUs (AMD EPYC).", "HSE06 ground state, with core levels and field gradients, in VASP (169 atoms): 3,464 s on 16 vCPUs (Intel Xeon)."]}